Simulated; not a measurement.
{"formula": "CaBi2F12", "space_group": "P-1", "property": "band gap under pressure", "method": {"name": "r²SCAN+rVV10, from cells of slightly less and more volume with the shape and atoms relaxed, at 0 K", "program": "dft", "known_error": "In our tests of r²SCAN on nine mostly stiff crystals without moments, the gap's dE/d ln V was on average 1.0 eV from the measured one and its dE/dP 7 meV per GPa, though a soft crystal's error per GPa can be many times that."}, "notes": ["Its molecules, chains or layers are only weakly bound to one another, so the modulus, and any slope per GPa, is rough.", "The slopes leave out spin–orbit coupling, which can change them.", "The remaining notes are on the crystal's structure and ground state.", "The gap of a halide in r²SCAN+rVV10 is typically 25 to 35% too narrow, by our tests."], "structure": {"cell": {"a": 5.082, "b": 5.732, "c": 8.792, "alpha": 104.57, "beta": 91.19, "gamma": 115.88}, "sites": [["Ca", "1a", 0, 0, 0], ["Bi", "2i", 0.2259, 0.4734, 0.7163], ["F", "2i", 0.1864, 0.7316, 0.6163], ["F", "2i", 0.1999, 0.7559, 0.2877], ["F", "2i", 0.2156, 0.7254, 0.9275], ["F", "2i", 0.2892, 0.2653, 0.8595], ["F", "2i", 0.2976, 0.2461, 0.531], ["F", "2i", 0.3304, 0.2846, 0.2187]], "relaxed_in": "r²SCAN+rVV10", "starting_structure": "a guess, made by putting other elements into another crystal's structure, and relaxing or resizing it with learned potentials"}, "values": {"gap_slope_with_pressure_meV_per_GPa": -67.2, "gap_slope_with_log_volume_eV": 1.28, "least_direct_gap_slope_with_log_volume_eV": 1.26, "hydrostatic_bulk_modulus_GPa": 19.1}, "ground_state": {"method": "r²SCAN+rVV10", "program": "dft", "energy_above_hull_meV_per_atom": 0, "band_gap_eV": 3.52, "band_gap_with_spin_orbit_eV": 3.56, "magnetic_order": "none"}, "notes_on_the_results": {"notes": ["With 2% less and more volume (steps of 0.02 in ln V), and the shape and atoms relaxed, the pressure changes by +0.41 and −0.35 GPa, which is a bulk modulus of 19.1 GPa. Each 1% of volume changes a by 0.49%, b by 0.49% and c by 0.20%, and the angles too.", "The r²SCAN+rVV10 gap changes by −27 meV when squeezed and by +24 meV when stretched, so dE/d ln V is 1.28 eV and dE/dP is −67.2 meV per GPa.", "The least direct gap changes by −26 meV when squeezed and by +24 meV when stretched, so its dE/d ln V is 1.26 eV and its dE/dP is −66.1 meV per GPa."]}, "run_times": {"this_property": ["r²SCAN+rVV10 relaxation in a fixed cell, 11 runs (15 atoms, 192 k-points): from 19 s (1 step) to 49 s (5 steps) on 16 vCPUs (AMD EPYC), summing to 5.9 min.", "r²SCAN+rVV10 single point with band energies, 3 runs (15 atoms, 48 k-points): from 11 s (bands at 95 k-points) to 33 s (bands at 94 k-points) on 16 vCPUs (AMD EPYC), summing to 57 s.", "Together these used 1.8 vCPU-hours."]}}